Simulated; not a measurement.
{"formula": "UNpCl6", "space_group": "R-3", "property": "refractive index and optical absorption", "method": {"name": "r²SCAN+U by independent particles, moved to HSE06's gap, without excitons, local fields, phonons or spin–orbit coupling", "program": "dft", "known_error": "We have no test on magnets, and in our tests on 54 other crystals with direct gaps over 1.2 eV, it missed the refractive index measured below the gap by 3% on average."}, "notes": ["Spin–orbit coupling, which is left out, splits a partly filled f shell, and may change the gap and this spectrum markedly.", "The onsets share the error of HSE06's gap. We have no test on such magnets, and in our tests on four magnetic dioxides of actinides HSE06 missed the measured gap by 0.3 eV on average.", "Coordinates of k are in the reciprocal axes of the conventional cell.", "The remaining notes are on the crystal's structure and ground state.", "A partly filled 5f shell has several states in r²SCAN, and a calculation can end in one that is up to 0.1 eV per atom above the lowest, with another gap and another ranking of the magnetic orders.", "The ground state's moments on uranium and neptunium are the spins alone, without the orbital moments that spin–orbit coupling brings. The real moments on uranium and neptunium, and their order, may be quite different, or they may vanish.", "r²SCAN puts the filled 5f levels of neptunium too high and the empty ones too low, so the real gap may be much wider than r²SCAN's, as it was by 1.5 to 2 eV in our tests of three dioxides.", "r²SCAN+U can choose the wrong magnetic order, or give one to a crystal that really has none."], "structure": {"cell": {"a": 6.708, "c": 19.547}, "sites": [["U", "3a", 0, 0, 0], ["Np", "3b", 0, 0, 0.5], ["Cl", "18f", -0.0043, 0.3309, 0.7494]], "relaxed_in": "r²SCAN+U (U = 1 eV on uranium)", "starting_structure": "a calculated one from the Alexandria database"}, "values": {"refractive_index_at_long_wavelengths": 1.81, "electronic_permittivity": 3.27, "refractive_index_at_589_nm": 1.87, "refractive_index_at_589_nm_by_polarisation": {"across c": 1.85, "along c": 1.91}, "birefringence_at_long_wavelengths": 0.043, "birefringence_at_589_nm": 0.063, "abbe_number": null, "onset_of_direct_absorption_at_1_per_μm_eV": 2.75, "onset_above_band_gap_eV": 0.03, "onset_of_direct_absorption_at_10_per_μm_eV": 2.91, "direct_absorption_at_589_nm_per_μm": 0, "efficiency_of_an_ideal_solar_cell_0.5_μm_thick_by_direct_absorption_percent": 5.3}, "ground_state": {"method": "r²SCAN+U", "program": "dft", "energy_above_hull_meV_per_atom": 93, "magnetic_order": "ferromagnetic"}, "notes_on_the_results": {"notes": ["Every transition is moved up by 1.22 eV, which makes the least direct gap 2.75 eV, as in HSE06. The band gap in HSE06 is 2.72 eV, and without phonons nothing is absorbed between the two.", "The transition across r²SCAN+U's least direct gap, at the zone-boundary point k = (0.5, 0, 0.5), is weak: its Kane energy 2|p|²/m is 0.04 eV, as a mean over polarisations (0.02 across c and 0.08 along c). That is summed over the 2 transitions within about 0.03 eV of the lowest. No transition at that point up to 3.0 eV higher has a mean Kane energy of 1 eV.", "Up to 10 eV, the mean ε₂, smoothed by 0.1 eV, has peaks of 0.69 at 2.9 eV, 1.8 at 4.3 eV and 4.3 at 8.4 eV.", "The mean index rises by 0.0767 from 656 to 486 nm, for an Abbe number of 11.3, which doesn't count, since the crystal absorbs at or near those wavelengths.", "Sunlight (AM1.5G) offers 3.8 mA/cm² above the band gap of 2.72 eV, of which a film 500 nm thick on a mirror, with no reflection at its front, absorbs 2.4. With only the radiative loss of a perfect absorber with that gap, a film's efficiency would be 5.3%.", "In a magnet one shift for all transitions is crude, and those within an ion's own shell, which colour many such crystals, are missing. With uranium and Np, spin–orbit coupling could lower the edge by anything from almost nothing to about 1.2 eV, and no value from this spectrum is corrected for that. If p, d or f levels of uranium and Np form a band edge, spin–orbit coupling mixes them, which can brighten a weak or forbidden transition, though not one that parity forbids. r²SCAN+U misplaces the f levels of uranium and Np, so the transitions from or to them are unreliable."]}, "run_times": {"this_property": ["HSE06 single point with band energies, 2 runs (8 atoms, 3×3×3 k-mesh, bands at 3 k-points, spin-polarised): 99 s to 2.2 min each on 16 vCPUs (Intel Xeon).", "PBEsol+U single point, with its SCF unconverged (8 atoms, 16 k-points, spin-polarised): 39 s on 4 vCPUs (Intel Xeon).", "PBEsol+U single point, 4 runs (8 atoms, 16 k-points, spin-polarised): 12 s to 3.4 min each on 4 vCPUs (Intel Xeon), summing to 8.8 min.", "PBEsol+U search for the lowest filling of the orbitals (8 atoms, 16 k-points, spin-polarised, light settings): 52 s on 4 vCPUs (Intel Xeon).", "r²SCAN+U single point with independent-particle optics, 2 runs (8 atoms, 200 k-points, spin-polarised): 83 s (1 k-point for the optics, 40 empty bands) and 4.2 min (69 empty bands, k·p interpolation between the k-points) on 16 vCPUs (Intel Xeon).", "Together these used 3.2 vCPU-hours."]}}